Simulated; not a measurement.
{"series": "Capture at the (+1/0) level of Cu_i in α-Al₂O₃, alone and with a neighbouring defect", "what_changes": "the neighbour", "about": "These values are gathered from the members' own records, and the series may have further members that aren't given here. A pair of members is compared in the methods that have both. The methods disagree on it if two put it in opposite orders, each by more than any stated margin, and it's otherwise too close to tell if one is within that margin. Signs are counted likewise. A percentage is null where the mean size is within the margin. Agreement between methods doesn't show that they're right.", "quantities": [{"quantity": "the level above the valence band, in eV", "methods_and_checks": ["DFT, in supercells of 120 to 224 sites, with the screened hybrid HSE06, r²SCAN with 1/ε∞ of exact exchange (DD-r²SCAN), the middle-range hybrid HISS and plain r²SCAN. Each has its own band edges and its own curves, along the line between the two charges' minima. A small v is a vacancy. HSE06's levels passed their lab check, missing 55 measured ones, mostly in Si, Ge and GaN, by 0.13 eV on average (10% of the gap), while HISS's and r²SCAN's failed it. HSE06's differences within a host missed by 0.14 eV, nearly their own mean size, its only three in oxides were about 0.4 eV too shallow, and no gate oxide or silicon nitride was checked."], "members": [{"member": "Cu_i", "note": "0 is never the stable charge. Its own record has further notes.", "HSE06": 7.71, "DD-r²SCAN": 8.89, "HISS": 8.53, "r²SCAN": 6.81}, {"member": "C_O–Cu_i", "note": "Its own record has further notes.", "HSE06": 3.58, "DD-r²SCAN": 4.82, "HISS": 4.28, "r²SCAN": 2.9}, {"member": "N_O–Cu_i", "HSE06": 3.84, "DD-r²SCAN": 5.13, "HISS": 4.43, "r²SCAN": 3.17}, {"member": "Mg_Al–Cu_i", "note": "Its own record has further notes.", "HSE06": 3.31, "DD-r²SCAN": 4.62, "HISS": 3.89, "r²SCAN": 2.59}], "agreement": {"margin": 0.03, "all methods": {"on_each_member's_sign": {"agree": 4, "disagree": 0}, "on_each_pair's_order": {"agree": 6, "disagree": 0}}, "DD-r²SCAN against HSE06": {"on_each_member's_sign": {"agree": 4, "disagree": 0}, "on_each_pair's_order": {"agree": 6, "disagree": 0}, "mean_difference": 1.26, "mean_absolute_difference_as_percent_of_the_mean_size": 27.2, "mean_absolute_difference_in_changes_between_members_as_percent_of_their_mean_size": 3.3}, "HISS against HSE06": {"on_each_member's_sign": {"agree": 4, "disagree": 0}, "on_each_pair's_order": {"agree": 6, "disagree": 0}, "mean_difference": 0.672, "mean_absolute_difference_as_percent_of_the_mean_size": 14.6, "mean_absolute_difference_in_changes_between_members_as_percent_of_their_mean_size": 6.2}, "r²SCAN against HSE06": {"on_each_member's_sign": {"agree": 4, "disagree": 0}, "on_each_pair's_order": {"agree": 6, "disagree": 0}, "mean_difference": -0.743, "mean_absolute_difference_as_percent_of_the_mean_size": 16.1, "mean_absolute_difference_in_changes_between_members_as_percent_of_their_mean_size": 5.4}}}, {"quantity": "the mean of the two charges' relaxation energies, in eV", "methods_and_checks": ["DFT, in supercells of 120 to 224 sites, with the screened hybrid HSE06, r²SCAN with 1/ε∞ of exact exchange (DD-r²SCAN), the middle-range hybrid HISS and plain r²SCAN. Each has its own band edges and its own curves, along the line between the two charges' minima. A small v is a vacancy. These missed their lab check: 20 in HSE06, mostly in GaN, were too large by 0.17 eV on average (53% of their mean), as an offset and not a factor, though changes within a host were good to 28%."], "members": [{"member": "Cu_i", "note": "0 is never the stable charge. Its own record has further notes. HSE06's, DD-r²SCAN's, HISS's and r²SCAN's rest on an extended curve.", "HSE06": 1.91, "DD-r²SCAN": 2.18, "HISS": 2.22, "r²SCAN": 1.85}, {"member": "C_O–Cu_i", "note": "Its own record has further notes.", "HSE06": 1.25, "DD-r²SCAN": 1.34, "HISS": 1.32, "r²SCAN": 1.21}, {"member": "N_O–Cu_i", "HSE06": 1.32, "DD-r²SCAN": 1.42, "HISS": 1.41, "r²SCAN": 1.27}, {"member": "Mg_Al–Cu_i", "note": "Its own record has further notes.", "HSE06": 1.47, "DD-r²SCAN": 1.55, "HISS": 1.56, "r²SCAN": 1.35}], "agreement": {"margin": 0.03, "all methods": {"on_each_member's_sign": {"agree": 4, "disagree": 0}, "on_each_pair's_order": {"agree": 6, "disagree": 0}}, "DD-r²SCAN against HSE06": {"on_each_member's_sign": {"agree": 4, "disagree": 0}, "on_each_pair's_order": {"agree": 6, "disagree": 0}, "mean_difference": 0.135, "mean_absolute_difference_as_percent_of_the_mean_size": 9.1, "mean_absolute_difference_in_changes_between_members_as_percent_of_their_mean_size": 27.2}, "HISS against HSE06": {"on_each_member's_sign": {"agree": 4, "disagree": 0}, "on_each_pair's_order": {"agree": 6, "disagree": 0}, "mean_difference": 0.14, "mean_absolute_difference_as_percent_of_the_mean_size": 9.4, "mean_absolute_difference_in_changes_between_members_as_percent_of_their_mean_size": 33.8}, "r²SCAN against HSE06": {"on_each_member's_sign": {"agree": 4, "disagree": 0}, "on_each_pair's_order": {"agree": 6, "disagree": 0}, "mean_difference": -0.0675, "mean_absolute_difference_as_percent_of_the_mean_size": 4.5, "mean_absolute_difference_in_changes_between_members_as_percent_of_their_mean_size": 11.7}}}, {"quantity": "the classical barrier to capturing an electron, in eV, where the level is in the gap and the curves give one under 2.5", "methods_and_checks": ["DFT, in supercells of 120 to 224 sites, with the screened hybrid HSE06, r²SCAN with 1/ε∞ of exact exchange (DD-r²SCAN), the middle-range hybrid HISS and plain r²SCAN. Each has its own band edges and its own curves, along the line between the two charges' minima. A small v is a vacancy. These missed their lab check: half of 16 in HSE06 were 0.12 to 2.3 eV where the measured activation energy is under 0.09, so a high one doesn't show that the real capture is slow."], "members": [{"member": "Cu_i", "note": "0 is never the stable charge. Its own record has further notes. HSE06's, DD-r²SCAN's, HISS's and r²SCAN's rest on an extended curve."}, {"member": "C_O–Cu_i", "note": "Its own record has further notes. HSE06's and r²SCAN's rest on an extended curve."}, {"member": "N_O–Cu_i"}, {"member": "Mg_Al–Cu_i", "note": "Its own record has further notes."}]}, {"quantity": "the classical barrier to capturing a hole, in eV, where the level is in the gap and the curves give one under 2.5", "methods_and_checks": ["DFT, in supercells of 120 to 224 sites, with the screened hybrid HSE06, r²SCAN with 1/ε∞ of exact exchange (DD-r²SCAN), the middle-range hybrid HISS and plain r²SCAN. Each has its own band edges and its own curves, along the line between the two charges' minima. A small v is a vacancy. These missed their lab check: half of 16 in HSE06 were 0.12 to 2.3 eV where the measured activation energy is under 0.09, so a high one doesn't show that the real capture is slow."], "members": [{"member": "Cu_i", "note": "0 is never the stable charge. Its own record has further notes. HSE06's is over 2.5."}, {"member": "C_O–Cu_i", "note": "Its own record has further notes. HSE06's, DD-r²SCAN's, HISS's and r²SCAN's rest on an extended curve."}, {"member": "N_O–Cu_i"}, {"member": "Mg_Al–Cu_i", "note": "Its own record has further notes. HSE06's, DD-r²SCAN's, HISS's and r²SCAN's rest on an extended curve."}]}]}